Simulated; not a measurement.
{"formula": "Y2FeNiSi4", "space_group": "Amm2", "property": "magnetic ordering temperature, exchange couplings and magnons", "method": {"name": "r²SCAN linear response, with a classical Monte Carlo", "program": "The DFT code and UppASD 6.0.2"}, "notes": ["The spins are turned slightly, with all the electrons free to relax, and the energy is mapped on E = −Σ J e·e over pairs of unit vectors, so a positive J favours parallel spins.", "The Curie–Weiss temperature is much rougher than an ordering temperature, and can have the wrong sign where couplings compete.", "A coupling's neighbours are the number of such pairs that an atom of its first site has, on average.", "The remaining notes are on the crystal's structure and ground state.", "r²SCAN puts the magnetic metals Cr, Fe and Co too low in energy beside many of their compounds, so one that has been made can seem unstable, most of all where that element is among its competing phases.", "r²SCAN can give a metal moments that are too large, or that the real one lacks, and can choose the wrong order."], "caution": "Some of these results are doubtful; see the notes after them.", "values": {"neel_temperature_K": 145, "mean_field_temperature_K": 197, "curie_weiss_temperature_K": -175, "model_keeps_the_order": true, "magnon_bandwidth_meV": 84, "fastest_magnon_speed_km_per_s": 45, "mean_spins_with_what_they_induce_μB": {"Fe": 1.46}, "chief_couplings": [{"pair": "Fe–Fe", "distance_Å": 3.97, "neighbours": 2, "spins": "opposed", "J_meV": -9.4}, {"pair": "Fe–Fe", "distance_Å": 4.04, "neighbours": 2, "spins": "parallel", "J_meV": -0.45}, {"pair": "Fe–Fe", "distance_Å": 5.66, "neighbours": 4, "spins": "opposed", "J_meV": -5.7}, {"pair": "Fe–Fe", "distance_Å": 7.93, "neighbours": 2, "spins": "parallel", "J_meV": 1.5}, {"pair": "Fe–Fe", "distance_Å": 8.09, "neighbours": 2, "spins": "parallel", "J_meV": 3.6}, {"pair": "Fe–Fe", "distance_Å": 12.13, "neighbours": 2, "spins": "parallel", "J_meV": -1.4}, {"pair": "Fe–Fe", "distance_Å": 12.91, "neighbours": 8, "spins": "opposed", "J_meV": -0.33}]}, "structure": {"cell": {"a": 3.966, "b": 4.044, "c": 16.376}, "sites": [["Y", "2a", 0, 0, 0], ["Y", "2b", 0.5, 0, 0.2104], ["Fe", "2a", 0, 0, 0.7876], ["Ni", "2b", 0.5, 0, 0.4293], ["Si", "2a", 0, 0, 0.3569], ["Si", "2a", 0, 0, 0.6485], ["Si", "2b", 0.5, 0, 0.5655], ["Si", "2b", 0.5, 0, 0.858]], "relaxed_in": "r²SCAN", "starting_structure": "a calculated one from the Open Quantum Materials Database"}, "ground_state": {"method": "r²SCAN", "program": "dft", "energy_above_hull_meV_per_atom": 51, "magnetic_order": "antiferromagnetic"}, "notes_on_the_results": {"notes": ["In this calculation it is a metal.", "All of one atom's couplings add up to: Fe +50.9 meV. In such a sum each counts as positive where it favours this order. The model fades them out between 12 and 24 Å, and each sum is of the faded ones, though the chief couplings are given whole. In the model, parallel spins lie 48 meV per spin above this order, with the structure held.", "In the model this order is stable against every small turn, so no spiral, canting or other order lies lower.", "The magnons are from linear spin-wave theory without anisotropy. The long waves' speed in the slowest direction couldn't be settled. The higher magnons would be broadened by the electrons' spin flips.", "The response is on a k-mesh of 384 points, with a smearing of 0.1 eV.", "A metal's distant couplings converge slowly. In our test on 142 metals of up to 16 atoms, by the force theorem, a k-mesh 1.5 times as fine, with the couplings faded out by 36 Å, changed the mean-field temperature by a median 1%. It changed those stiffnesses and magnon speeds that we would give as values by a median 3%, and one in ten by over 14%, and it reversed the order's stability against small turns in 9 of the metals."]}, "run_times": {"this_property": ["r²SCAN single point (16 atoms, 60 k-points, spin-polarised, light settings): 26 s on 4 vCPUs (AMD EPYC).", "r²SCAN single point with exchange couplings (16 atoms, 384 k-points, spin-polarised): 5.7 min on 16 vCPUs (Intel Xeon).", "UppASD, classical Heisenberg Monte Carlo temperature scan with the model's ground state and spin waves (2 spins and 432 couplings per cell, supercells of some thousands of spins): 5.5 min on 2 vCPUs (AMD EPYC).", "Together these used 1.7 vCPU-hours."]}}